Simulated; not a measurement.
{"formula": "Li13Sn5", "space_group": "P-3m1", "property": "Bader charges", "method": {"name": "r²SCAN, with Bader's analysis of the density", "program": "our DFT code", "known_error": "In our tests on over 100 crystals, our DFT code's and VASP's mean charges of an element differed by 0.01 e in the median, and by about 0.3 e at most, in perchlorates, where our DFT code's match a calculation with all the electrons."}, "notes": ["Sites are numbered by element in the order of the structure's list, and are given only where an element's atoms differ by 0.05 e or more.", "A Bader charge is not an oxidation state: in a salt it's usually smaller, and in an alloy it also counts how the atoms share the space.", "Our own script averages the atoms' charges, and gives any maximum of the density on a bond between two like atoms of a non-metal or metalloid to those atoms.", "Electrons between the atoms, as in an electride, count as an atom's unless the density has a maximum there.", "The values leave out spin–orbit coupling."], "structure": {"cell": {"a": 4.684, "c": 17.044}, "sites": [["Li", "1a", 0, 0, 0], ["Li", "2c", 0, 0, 0.1723], ["Li", "2c", 0, 0, 0.337], ["Li", "2d", "1/3", "2/3", 0.0534], ["Li", "2d", "1/3", "2/3", 0.2171], ["Li", "2d", "1/3", "2/3", 0.3891], ["Li", "2d", "1/3", "2/3", 0.5541], ["Sn", "1b", 0, 0, 0.5], ["Sn", "2d", "1/3", "2/3", 0.7226], ["Sn", "2d", "1/3", "2/3", 0.8913]], "relaxed_in": "r²SCAN", "starting_structure": "a measured one from the Crystallography Open Database"}, "values": {"mean_charges_e": {"Li": 0.85, "Sn": -2.21}, "charges_of_unlike_sites_e": {"Sn1": -2.78, "Sn2": -2.02, "Sn3": -2.12}, "mean_basin_volumes_Å3": {"Li": 4.0, "Sn": 54.4}}, "ground_state": {"method": "r²SCAN", "program": "our DFT code", "energy_above_hull_meV_per_atom": 0, "magnetic_order": "none"}, "run_times": {"this_property": ["Our DFT code, r²SCAN single point with Bader charges (18 atoms, 324 k-points): 10 s on 16 vCPUs (AMD EPYC)."]}}